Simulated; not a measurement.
{"formula": "C16H15AgClN3", "space_group": "P-1", "property": "effective masses", "method": {"name": "r²SCAN+rVV10 without spin–orbit coupling or phonons, as the bare bands' conductivity masses, averaged over each edge's carriers at 300 K", "program": "The DFT code and BoltzTraP2 26.3.1"}, "notes": ["A carrier's mass is the harmonic mean over directions.", "The distance to the next band is the least at one k-point, among the states within 0.1 eV of the edge.", "A density-of-states mass gives the effective density of states at 300 K, and can lie under the conductivity mass where a band isn't parabolic.", "Values are capped at 50 mₑ. A heavier mass is only rough, and the interpolation's noise can make it far too light.", "Coordinates of k are in the reciprocal axes of the conventional cell.", "The remaining notes are on the crystal's structure and ground state.", "r²SCAN+rVV10 puts Cu's and Ag's filled d levels too high, so such a compound's gap is typically 0.6 to 1.1 eV too narrow, and can close."], "values": {"electron_mass_mₑ": 15, "electron_masses_by_direction_mₑ": {"at 2° from [1−10]": 8.5, "at 27° from a": 13, "at 2° from the normal to the ab plane": "over 50"}, "electron_density_of_states_mass_mₑ": 7.8, "effective_density_of_conduction_states_at_300_K_per_cm3": 5.5e+20, "conduction_bottom_at": "zone-boundary point k = (0.5, 0, 0)", "distance_to_the_next_conduction_band_eV": 0.0, "hole_mass_mₑ": 28, "hole_masses_by_direction_mₑ": {"at 6° from a": 15, "at 7° from the normal to the ab plane": 33, "at 5° from b": "over 50"}, "hole_density_of_states_mass_mₑ": 8.4, "effective_density_of_valence_states_at_300_K_per_cm3": 6.1e+20, "valence_top_at": "zone-boundary point k = (0.5, 0, −0.5)", "distance_to_the_next_valence_band_eV": 0.28}, "structure": {"cell": {"a": 5.941, "b": 11.544, "c": 11.872, "alpha": 111.15, "beta": 102.41, "gamma": 90.87}, "sites": [["Ag", "2i", 0.1751, 0.4972, 0.1208], ["C", "2i", 0.0134, 0.1581, 0.4802], ["C", "2i", 0.0325, 0.3182, 0.0036], ["C", "2i", 0.0179, 0.966, 0.26], ["C", "2i", 0.1497, 0.7587, 0.99], ["C", "2i", 0.1872, 0.9803, 0.7255], ["C", "2i", 0.1878, 0.8839, 0.614], ["C", "2i", 0.2174, 0.1039, 0.4639], ["C", "2i", 0.2206, 0.0069, 0.3534], ["C", "2i", 0.273, 0.274, 0.8452], ["C", "2i", 0.2905, 0.3558, 0.3723], ["C", "2i", 0.2598, 0.6135, 0.8012], ["C", "2i", 0.2919, 0.7297, 0.8989], ["C", "2i", 0.4, 0.2093, 0.1797], ["C", "2i", 0.4328, 0.3253, 0.2775], ["C", "2i", 0.3948, 0.5869, 0.7151], ["C", "2i", 0.4654, 0.8176, 0.9069], ["N", "2i", 0.0267, 0.8687, 0.1462], ["N", "2i", 0.1022, 0.2442, 0.9042], ["N", "2i", 0.1819, 0.8707, 0.0833], ["H", "2i", 0.0082, 0.2344, 0.5656], ["H", "2i", 0.1262, 0.2969, 0.3372], ["H", "2i", 0.1265, 0.5429, 0.7917], ["H", "2i", 0.1964, 0.2488, 0.7467], ["H", "2i", 0.255, 0.4536, 0.4006], ["H", "2i", 0.2664, 0.1391, 0.1707], ["H", "2i", 0.3425, 0.0115, 0.8002], ["H", "2i", 0.3207, 0.3742, 0.8892], ["H", "2i", 0.3451, 0.8399, 0.6014], ["H", "2i", 0.3746, 0.1384, 0.537], ["H", "2i", 0.3756, 0.9615, 0.3386], ["H", "2i", 0.3832, 0.3414, 0.4558], ["H", "2i", 0.4262, 0.2256, 0.8579], ["H", "2i", 0.3685, 0.4953, 0.6416], ["H", "2i", 0.4949, 0.9078, 0.9825], ["Cl", "2i", 0.3151, 0.6875, 0.2881]], "relaxed_in": "r²SCAN+rVV10", "starting_structure": "a measured one from the Crystallography Open Database"}, "ground_state": {"method": "r²SCAN+rVV10", "program": "dft", "energy_above_hull_meV_per_atom": 253, "magnetic_order": "none"}, "notes_on_the_results": {"notes": ["Electrons, whose edge lies at the zone-boundary point k = (0.5, 0, 0): 8.46 mₑ at 2° from [1−10], 13.2 at 27° from a and 140 at 2° from the normal to the ab plane, with a harmonic mean of 14.9. Their density-of-states mass, with all bands and valleys, is 7.79 mₑ. At the edge's own wavevector, the next band lies 0.15 eV higher. Among the states within 0.1 eV of the edge, that vertical distance falls to zero.", "Holes, whose edge lies at the zone-boundary point k = (0.5, 0, −0.5): 14.9 mₑ at 6° from a, 33.4 at 7° from the normal to the ab plane and 88 at 5° from b, with a harmonic mean of 27.6. Their density-of-states mass, with all bands and valleys, is 8.42 mₑ. At the edge's own wavevector, the next band lies 0.58 eV lower. Among the states within 0.1 eV of the edge, that vertical distance falls to about 0.28 eV.", "The remaining notes are on the crystal's structure and ground state.", "Its volume ends 6% smaller than in the measured structure from which it began. The calculation leaves out thermal and zero-point expansion."], "on_the_method": {"known_error": "We have no test on crystals of molecules or on bands as narrow as its electrons' and holes', whose masses depend strongly on the functional, and whose real carriers often hop as small polarons."}}, "run_times": {"this_property": ["r²SCAN+rVV10 single point with band energies, 4 runs (72 atoms, 16 k-points): from 27 s (bands at 38 k-points) to 2.3 min (bands at 117 k-points) on 16 vCPUs, summing to 5.9 min.", "BoltzTraP2, band interpolation and Boltzmann transport (72 atoms, 5 bands, 123 irreducible k-points): 3 s on 4 vCPUs (AMD EPYC).", "Together these used 94 vCPU-minutes."]}}